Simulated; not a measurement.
{"formula": "YOF", "space_group": "R-3m", "property": "barrier to an ion's migration", "of": {"ion": "F", "charge": -1, "mechanism": "vacancy", "path": "the easiest"}, "method": {"name": "r²SCAN in a supercell, on paths from nudged elastic bands in the learned potential PET-MAD", "program": "The DFT code, with UPET 0.3.1 and ASE 3.30 for the paths", "known_error": "For halide vacancies in seven simple salts in our tests, plain r²SCAN missed measured barriers by about 0.15 eV on average, and made the fluorides' too low."}, "notes": ["The barrier is the least energy, above the lowest form of one isolated vacancy, at which the hops that were found join into an endless path. The energy to make the vacancy, its binding to other defects, and zero-point motion are left out.", "The supercell has 96 atoms and repeats every 10.8 Å, with the crystal's lattice held. The vacancy is made by removing F⁻, against a uniform background charge, so no polaron goes with it.", "The potential's own values, the neighbours at the saddle and the size corrections come from structures that the learned potential PET-MAD relaxed and DFT didn't. The potential was trained on r²SCAN, and has no notion of charge.", "Each energy has its own size correction, for the strain between the defect and its periodic copies, which the potential finds in a cell of 192 atoms.", "The search follows a limited number of forms and hops, and can miss a lower path.", "Fixed settings of the search for hops, unless a run says otherwise: BFGS relaxes the defect's forms to 0.015 eV/Å or for 150 steps, whichever comes first. A band starts with 5 to 9 images between its ends, and has springs of 1 eV/Å² and the improved tangent. FIRE moves it to 0.3 eV/Å or for 25 steps, and then, with its top image climbing and looser limits for the others, to 0.04 eV/Å or for 80 steps. A band that passes a resting place is split there. A top image that hasn't settled is then moved on its own, by BFGS. A hop is given up if its ends relax to other places, if over 0.12 eV/Å is left on its top image, or if an atom jumps over 2.2 Å between images. In a larger cell BFGS relaxes each form and saddle to 0.01 eV/Å or for 110 steps, with a saddle kept from moving along its band. Any band still running 120 minutes into the search is stopped, and so is any relaxation at 180 minutes.", "Fixed settings of DFT's correction of a hop: it takes up to 10 quasi-Newton steps, which start from the potential's force constants and move no atom over 0.2 Å. They end once the next is predicted to change the energy by under 0.02 eV, or 0.06 after the last that is allowed, and that change is added. A saddle whose first forces reach 0.15 eV/Å (rms) is also tested by a step off it.", "The remaining notes are on the crystal's structure and ground state.", "The gap in r²SCAN is typically 20 to 30% too narrow, by our tests."], "caution": "Some of these results are doubtful; see the notes after them.", "values": {"barrier_eV": 0.13, "path_crosses_the_crystal": "in the ab plane", "hops_calculated_in_DFT": [{"between": "two F sites", "length_Å": 2.58, "saddle_above_the_lowest_form_eV": 0.13}], "neighbours_of_the_moving_ion": {"at_the_limiting_saddle": "2 Y at 2.19 Å and 4 O at 2.96 Å", "nearest_other_atom_there": "F at 2.84 Å", "nearest_Y_there_had_they_not_moved": "2.05 Å", "nearest_Y_when_it_is_on_its_lattice_site": "4 at 2.43 Å"}, "size_correction_in_the_barrier_eV": -0.01, "by_the_learned_potential_alone": {"barrier_eV": 0.15, "energies_along_the_limiting_hop_without_size_correction_eV": [0.0, 0.06, 0.13, 0.16, 0.13, 0.06, 0.0], "limiting_hop_bows_by_Å": 0.0}}, "structure": {"cell": {"a": 3.797, "c": 18.904}, "sites": [["Y", "6c", 0, 0, 0.2415], ["O", "6c", 0, 0, 0.1213], ["F", "6c", 0, 0, 0.3695]], "relaxed_in": "r²SCAN", "starting_structure": "a measured one from the Crystallography Open Database"}, "ground_state": {"method": "r²SCAN", "program": "dft", "energy_above_hull_meV_per_atom": 0, "magnetic_order": "none"}, "notes_on_the_results": {"notes": ["For the vacancy and the saddle, DFT's energy is that of a structure which the potential relaxed and DFT didn't, since DFT's forces on it were already small.", "On the potential's vacancy and saddle, r²SCAN found forces of 0.06 eV/Å (rms), so small that the energy to be gained by relaxing was only estimated.", "Joining hops into one network in all three directions takes 1.97 eV, by a calculation that rests partly on structures which only the potential relaxed.", "In the supercell the potential has 0.16 eV for the saddle that limits its own easiest path, and on the same structures, with no atom moved, a second potential, PET-OMat, has 0.14 eV."]}, "run_times": {"this_property": ["The learned potential PET-MAD, relaxations and nudged elastic bands for a vacancy's hops (95 atoms, at least 5 paths, minima and saddles relaxed again with 191 atoms): 9.2 min on 16 vCPUs (AMD EPYC).", "The learned potential PET-MAD, finite-difference Hessian to precondition DFT's steps, 2 runs (95 atoms): 97 s to 1.7 min each on 4 vCPUs (Intel Xeon).", "r²SCAN single point, 2 runs (95 atoms, 1 k-point, charged cell): 54 s to 1.9 min each on 4 vCPUs (Intel Xeon).", "Together these used 2.8 vCPU-hours."]}}